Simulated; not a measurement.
{"series": "CCH2CHC*, on the clean faces of conductors", "what_changes": "the face", "about": "These values are gathered from the members' own records, and the series may have further members that aren't given here. A pair of members is compared in the methods that have both. The methods disagree on it if two put it in opposite orders, each by more than any stated margin, and it's otherwise too close to tell if one is within that margin. Signs are counted likewise. A percentage is null where the mean size is within the margin. Agreement between methods doesn't show that they're right.", "quantities": [{"quantity": "the energy of 4 CH4(g) → CCH2CHC* + 6.5 H2(g), in eV", "methods_and_checks": ["Plane-wave PAW DFT. rev-vdW-DF2 made the structures and vibrations, from starts that learned potentials proposed, and r²SCAN+rVV10, optB88-vdW and RPBE are single points on those structures. optB88-vdW is close kin to rev-vdW-DF2, so their agreement shows little, and RPBE has no dispersion, so it binds large fragments too weakly. A star marks what is adsorbed. Each fragment is alone in its cell on a clean face, where a film that grows is crowded and rough. Energies are electronic, with no zero-point energy unless they say so. Against 9 binding energies of H, O and small molecules on Ru, Rh and Ir, derived from measurements, the mean absolute error was 0.33 eV (29% of the mean size) in rev-vdW-DF2, 0.49 (43%) in r²SCAN+rVV10, 0.33 (29%) in optB88-vdW and 0.29 (25%) in RPBE. In rev-vdW-DF2, all of them were too strong. RPBE's error is mostly that of NH₃ and two alkanes, which it binds too weakly or not at all. In rev-vdW-DF2, 7 differences between them of over 0.2 eV (0.61 on average) were 25% off, and 100% had the right sign. So rev-vdW-DF2 missed our pass mark (0.2 eV and 25%, with differences under 50% off and 85% right in sign). Trends between faces are barely tested. No measured case had a halogen, a precursor or a large ligand, or was on Mo or a compound."], "members": [{"member": "Ir(111)", "rev-vdW-DF2": 3.4, "r²SCAN+rVV10": 3.69, "optB88-vdW": 3.59, "RPBE": 4.83}, {"member": "Ir(211)", "rev-vdW-DF2": 3.23, "r²SCAN+rVV10": 3.51, "optB88-vdW": 3.36, "RPBE": 4.63}, {"member": "Rh(211)", "rev-vdW-DF2": 3.46, "r²SCAN+rVV10": 3.74, "optB88-vdW": 3.63, "RPBE": 5.05}, {"member": "Ru(0001)", "rev-vdW-DF2": 3.17, "r²SCAN+rVV10": 3.55, "optB88-vdW": 3.32, "RPBE": 4.62}], "agreement": {"margin": 0.05, "all methods but RPBE": {"on_each_member's_sign": {"agree": 4, "disagree": 0}, "on_each_pair's_order": {"agree": 4, "disagree": 0, "too_close_to_tell": 2}}, "all methods": {"on_each_member's_sign": {"agree": 4, "disagree": 0}, "on_each_pair's_order": {"agree": 4, "disagree": 0, "too_close_to_tell": 2}}, "r²SCAN+rVV10 against rev-vdW-DF2": {"on_each_member's_sign": {"agree": 4, "disagree": 0}, "on_each_pair's_order": {"agree": 4, "disagree": 0, "too_close_to_tell": 2}, "mean_difference": 0.307, "mean_absolute_difference_as_percent_of_the_mean_size": 9.3, "mean_absolute_difference_in_changes_between_members_as_percent_of_their_mean_size": 29.8}, "optB88-vdW against rev-vdW-DF2": {"on_each_member's_sign": {"agree": 4, "disagree": 0}, "on_each_pair's_order": {"agree": 4, "disagree": 0, "too_close_to_tell": 2}, "mean_difference": 0.16, "mean_absolute_difference_as_percent_of_the_mean_size": 4.8, "mean_absolute_difference_in_changes_between_members_as_percent_of_their_mean_size": 19.2}, "RPBE against rev-vdW-DF2": {"on_each_member's_sign": {"agree": 4, "disagree": 0}, "on_each_pair's_order": {"agree": 5, "disagree": 0, "too_close_to_tell": 1}, "mean_difference": 1.47, "mean_absolute_difference_as_percent_of_the_mean_size": 44.3, "mean_absolute_difference_in_changes_between_members_as_percent_of_their_mean_size": 56.7}}}]}